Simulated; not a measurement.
{"formula": "AgAl8", "space_group": "I4/mmm", "property": "plasma frequency and Fermi velocity", "method": {"name": "r²SCAN", "program": "The DFT code and BoltzTraP2 26.3.1", "known_error": "In our tests on 28 metals, its plasma frequencies missed the measured ones by 13% in the median and were mostly too high, most of all in the magnets Fe and FeSn, at 1.7 and 2.6 times the measured."}, "notes": ["BoltzTraP2 interpolated the bands from 2418 irreducible k-points. The sums over the Fermi surface are at 300 K, without spin–orbit coupling. The plasma frequency is Drude's, unscreened. All electrons are taken to have one mean free path λ, which isn't calculated. Correlations that make electrons heavier are left out."], "values": {"plasma_frequency_eV": 8.81, "rms_fermi_velocity_1e5_m_per_s": 12.2, "resistivity_times_mean_free_path_1e-16_ohm_m2": 8.2, "lowest_plasma_frequency_eV": 8.47, "highest_plasma_frequency_eV": 9.46, "resistivity_times_mean_free_path_along_best_axis_1e-16_ohm_m2": 7.2, "resistivity_times_mean_free_path_along_worst_axis_1e-16_ohm_m2": 8.81}, "structure": {"cell": {"a": 8.53, "c": 3.989}, "sites": [["Ag", "2a", 0, 0, 0], ["Al", "8h", 0.3331, 0.3331, 0], ["Al", "8i", 0.3335, 0, 0]], "relaxed_in": "r²SCAN", "starting_structure": "a calculated one from the Alexandria database"}, "ground_state": {"method": "r²SCAN", "program": "dft", "energy_above_hull_meV_per_atom": 35, "magnetic_order": "none"}, "notes_on_the_results": {"notes": ["The plasma frequency is 8.47 eV in the ab plane and 9.46 along c, with a root mean square of 8.81. On their own k-mesh, these sums have 0.32 states per eV and atom at the Fermi level.", "The resistivity times λ is 8.81 × 10⁻¹⁶ Ω m² in the ab plane and 7.20 along c, with a harmonic mean of 8.20."]}, "run_times": {"this_property": ["r²SCAN single point with band energies (9 atoms, 320 k-points, bands at 78 k-points): 12 s on 4 vCPUs (AMD EPYC).", "r²SCAN single point with band energies, 9 runs (9 atoms, 320 k-points): from 6 s (bands at 150 k-points) to 13 s (bands at 1,209 k-points) on 16 vCPUs (AMD EPYC), summing to 81 s.", "BoltzTraP2, band interpolation and Boltzmann transport, 5 runs (9 atoms, 7 bands): from 15 s (150 irreducible k-points) to 70 s (2,418 irreducible k-points) on 4 vCPUs, summing to 2.3 min.", "Together these used 32 vCPU-minutes."]}}